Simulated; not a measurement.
{"material": "amorphous Hf₆₄Zr₃₆ oxide", "family": "amorphous high-κ oxides", "design": {"base": "Zr", "second": "Hf", "second_percent": 64, "third": null, "third_percent": 0, "fourth": null, "fourth_percent": 0, "nitrogen": 0}, "nominal_atomic_percent": {"Hf": 21.33, "O": 66.67, "Zr": 12.0}, "method": "One cell of this glass, which learned potentials quenched from the melt and DFT then relaxed. One cell's values scatter about the glass's. Springs kept the hot anions from pairing. So fast a quench leaves more disorder than a real glass has, and the composition may really crystallise or unmix. VASP then calculated the cells in r²SCAN+rVV10 at one k-point, without spin. A learned potential proposes how the ions follow a strain or a field, and directions in which it slides are pinned. That can leave one cell's modulus a fifth too high. The moduli are Voigt's averages, an upper bound. Neighbours are counted within 1.32 times the cation's usual distance to its three nearest anions, and their means are over the cations. The mean bond length averages each kind of bond's median. The formation energy is from the elements' crystals and molecules, with no correction. The electrons' responses are plain r²SCAN's. The spectrum is of independent electrons on a finer mesh, with the empty bands raised by HSE06's shift. Tauc's line is fitted where α is 30,000 to 200,000 per cm, and no gap is given where it ends well below the cells' lowest transitions. The index is at 633 nm, from ε∞ in a finite field, with that spectrum's dispersion.", "check_against_measurements": {"summary": "Against measurements on dense films and bulk glasses of oxides and oxynitrides, this method's mean error, and its root-mean-square error in a change, were: density 1% low and 5% (45 cases); Young's modulus 18% low and 21% (29 cases); index 1% high and 3% (34 cases); dielectric constant κ 3% low and 37% (76 cases); Tauc gap 13% low and 23% (31 cases, and 1 with no value). Over amorphous materials of all sorts, they were 1% high and 2% for 50 bond lengths, and 1% high and 13% for 53 coordination numbers. No formation energy or thermal conductivity was compared.", "properties": {"density": {"bar": "met", "least_change_taken_as_resolved": "12%"}, "Young's modulus": {"bar": "missed, with an error in a change of 21% (23% among films), against a bar of 11% and 64% for predicting no change", "least_change_taken_as_resolved": "26%"}, "refractive index": {"bar": "missed, with an error in a change of 4.1% among films, against a bar of 3.5% and 19% for predicting no change", "least_change_taken_as_resolved": "7%"}, "dielectric constant κ": {"bar": "missed, with an error in a change of 37% (45% among films), against a bar of 15% and 90% for predicting no change", "least_change_taken_as_resolved": "57%"}, "Tauc gap": {"bar": "missed, with an error in a change of 23%, against a bar of 9% and 39% for predicting no change", "least_change_taken_as_resolved": "26%"}, "mean bond length": {"bar": "missed, with an error in a change of 2.7% among films, against a bar of 2% and 22% for predicting no change", "least_change_taken_as_resolved": "4%"}, "mean coordination number": {"bar": "missed, with an error in a change of 13% (15% among films), against a bar of 10% and 69% for predicting no change", "least_change_taken_as_resolved": "17%"}}}, "known_limit": "In the comparison with measurements, five of nine films with much La or Zr had a calculated κ of 1.6 to 1.8 times the measured one, though two of LaLuO₃ had a third too little. So a rise in κ that comes from adding either may not be real.", "atoms_in_the_cell": {"Hf": 22, "O": 68, "Zr": 12}, "density_g_per_cm3": 8.121, "youngs_modulus_gpa": 145.224, "mean_coordination": 6.382, "mean_bond_length_angstrom": 2.105, "formation_energy_ev_per_atom": -3.706, "bulk_modulus_gpa": 146.226, "shear_modulus_gpa": 54.412, "failures": [], "structure_from_the_learned_potential": {"cubic_cell_side_angstrom": 10.769, "positions_angstrom": {"Hf": [[5.957, 9.169, 2.943], [0.214, 6.223, 9.801], [5.873, 2.613, 0.245], [0.59, 3.202, 7.918], [0.163, 9.167, 0.416], [8.977, 8.094, 5.661], [2.698, 7.371, 0.624], [0.551, 6.751, 3.321], [4.189, 5.929, 3.63], [8.791, 0.948, 9.012], [5.884, 6.517, 0.322], [7.96, 6.532, 3.327], [0.404, 10.074, 7.131], [3.353, 0.092, 1.498], [2.256, 1.839, 5.691], [8.204, 0.686, 2.232], [8.278, 7.727, 8.964], [10.52, 4.004, 4.655], [5.118, 0.815, 4.949], [6.057, 9.5, 7.187], [3.264, 4.698, 9.469], [6.51, 3.642, 3.565]], "O": [[0.564, 2.068, 4.442], [10.014, 4.86, 0.047], [2.036, 5.558, 10.703], [10.436, 10.625, 9.878], [7.053, 2.463, 2.005], [4.569, 9.848, 5.84], [9.661, 7.83, 10.398], [4.212, 7.205, 10.025], [6.85, 0.289, 6.176], [1.653, 3.752, 6.117], [1.686, 1.041, 2.306], [4.124, 6.457, 1.669], [4.989, 7.702, 7.107], [1.548, 7.874, 9.634], [3.997, 10.273, 3.407], [1.304, 8.873, 3.498], [8.53, 3.359, 4.285], [9.603, 7.716, 3.638], [7.828, 2.368, 7.925], [1.757, 3.188, 0.785], [1.566, 4.513, 3.35], [7.649, 3.545, 10.417], [4.301, 1.896, 1.444], [4.565, 4.041, 2.904], [6.287, 2.536, 5.183], [7.55, 0.999, 10.726], [3.973, 1.445, 6.752], [1.303, 1.328, 7.479], [0.707, 7.161, 1.337], [2.43, 6.786, 4.225], [7.245, 5.986, 9.691], [9.366, 6.007, 8.419], [3.309, 5.985, 7.987], [0.261, 5.912, 5.307], [9.872, 8.54, 7.589], [9.76, 5.231, 2.955], [6.642, 7.411, 2.006], [9.812, 3.41, 6.574], [7.291, 5.023, 1.983], [2.363, 0.715, 10.475], [3.562, 2.017, 4.203], [7.581, 10.007, 8.725], [2.266, 9.926, 8.125], [9.046, 0.687, 4.093], [6.656, 8.195, 10.168], [10.151, 10.313, 1.873], [2.649, 2.956, 8.811], [6.452, 0.333, 3.451], [4.691, 7.864, 3.986], [8.243, 6.208, 5.376], [7.4, 7.917, 7.063], [7.311, 8.459, 4.407], [6.211, 5.601, 4.19], [9.573, 0.617, 7.144], [4.849, 9.552, 1.049], [1.037, 5.116, 8.285], [2.129, 9.279, 0.987], [10.339, 9.572, 5.345], [4.13, 5.441, 5.622], [4.752, 9.796, 8.734], [5.132, 1.256, 9.763], [5.001, 4.414, 10.508], [1.794, 10.623, 5.369], [7.384, 9.807, 1.492], [6.59, 4.829, 7.373], [2.196, 7.923, 6.512], [10.279, 2.449, 9.465], [9.731, 2.127, 1.575]], "Zr": [[2.714, 3.043, 2.555], [2.198, 5.815, 6.246], [6.272, 10.15, 10.445], [2.951, 8.855, 4.706], [3.337, 8.151, 8.285], [0.239, 10.766, 3.777], [3.323, 0.866, 8.636], [0.658, 1.674, 0.386], [8.253, 1.845, 5.875], [6.148, 6.264, 6.195], [8.905, 3.962, 1.317], [8.064, 4.415, 8.619]]}}, "structure_relaxed_by_dft": {"cubic_cell_side_angstrom": 10.77, "positions_angstrom": {"Hf": [[5.754, 9.219, 2.826], [0.177, 6.477, 9.46], [5.967, 2.631, 0.252], [0.633, 3.195, 7.903], [0.014, 9.172, 0.63], [9.524, 7.353, 6.138], [2.591, 7.427, 0.619], [0.574, 6.658, 3.356], [4.033, 5.83, 3.557], [8.855, 0.945, 9.103], [5.764, 6.547, 0.239], [7.715, 6.869, 3.48], [0.473, 10.026, 7.228], [3.266, 0.094, 1.462], [2.181, 1.789, 5.588], [8.137, 0.699, 2.257], [8.161, 7.793, 9.029], [10.485, 3.865, 4.75], [5.1, 0.875, 4.906], [6.169, 9.443, 7.011], [3.173, 4.627, 9.669], [6.696, 3.778, 3.579]], "O": [[0.414, 1.947, 4.481], [9.911, 5.047, 10.474], [1.825, 5.741, 10.555], [10.458, 10.742, 10.14], [7.142, 2.546, 2.034], [4.612, 9.798, 5.717], [9.586, 7.883, 10.431], [4.141, 7.311, 10.042], [6.782, 0.369, 6.19], [1.589, 3.716, 6.002], [1.707, 1.274, 2.158], [3.995, 6.318, 1.541], [5.062, 7.662, 7.105], [1.567, 8.021, 9.651], [3.878, 10.322, 3.361], [1.191, 8.84, 3.572], [8.593, 3.287, 4.417], [9.591, 7.49, 3.818], [7.846, 2.337, 8.039], [2.051, 3.341, 0.531], [2.249, 4.695, 3.227], [7.697, 3.626, 10.497], [4.433, 1.796, 1.386], [4.828, 4.019, 2.747], [6.295, 2.579, 5.138], [7.522, 1.048, 10.739], [3.919, 1.42, 6.633], [1.311, 1.33, 7.444], [0.654, 7.239, 1.451], [2.345, 6.786, 4.407], [7.282, 6.029, 9.72], [9.248, 6.14, 8.076], [3.341, 5.912, 8.111], [0.162, 5.911, 5.464], [10.283, 8.31, 7.917], [10.354, 4.838, 2.935], [6.473, 7.402, 1.902], [9.763, 3.416, 6.7], [7.74, 5.118, 2.288], [2.431, 0.765, 10.396], [3.526, 2.056, 4.141], [7.658, 9.981, 8.767], [2.36, 9.966, 8.113], [8.88, 0.616, 4.21], [6.51, 8.23, 10.102], [9.956, 10.232, 2.103], [2.667, 3.013, 8.677], [6.353, 0.364, 3.375], [4.383, 7.862, 3.651], [8.087, 6.093, 5.394], [7.603, 7.938, 7.026], [6.912, 8.479, 4.322], [6.069, 5.688, 4.17], [9.606, 0.522, 7.249], [4.722, 9.572, 0.907], [0.958, 5.178, 8.098], [1.981, 9.35, 1.062], [10.223, 9.259, 5.595], [4.134, 5.391, 5.639], [4.858, 9.847, 8.57], [5.173, 1.334, 9.686], [5.012, 4.42, 10.518], [1.658, 10.556, 5.425], [7.273, 9.849, 1.442], [6.627, 4.746, 7.468], [2.212, 7.888, 6.606], [10.319, 2.513, 9.45], [9.782, 2.158, 1.464]], "Zr": [[3.014, 3.072, 2.368], [2.266, 5.77, 6.368], [6.205, 10.215, 10.358], [2.908, 8.829, 4.706], [3.408, 8.187, 8.296], [10.744, 10.527, 4.033], [3.409, 0.919, 8.563], [0.784, 1.786, 0.337], [8.195, 1.842, 5.969], [6.093, 6.129, 6.251], [9.125, 4.079, 1.24], [8.159, 4.415, 8.678]]}}, "run_times": ["melt and quench on the learned potential PET-MAD-S 1.6, 6 runs (99 to 102 atoms): 6,183 to 7,429 s each on 4 vCPUs (AMD EPYC).", "r²SCAN+rVV10 relaxation in VASP, 6 runs (99 to 102 atoms): 287 to 1,202 s each on 16 vCPUs (AMD EPYC, Intel Xeon).", "r²SCAN response to a field in VASP, 4 runs (99 to 102 atoms): 1,475 to 4,545 s each on 16 vCPUs (AMD EPYC).", "r²SCAN+rVV10 force constants in VASP, 4 runs (99 to 102 atoms): 515 to 821 s each on 16 vCPUs (AMD EPYC, Intel Xeon).", "r²SCAN+rVV10 elastic constants in VASP, 6 runs (99 to 102 atoms): 889 to 1,185 s each on 16 vCPUs (AMD EPYC, Intel Xeon).", "HSE06 levels in VASP, 4 runs (99 to 102 atoms): 216 to 321 s each on 16 vCPUs (AMD EPYC).", "r²SCAN optical spectrum in VASP, 4 runs (99 to 102 atoms): 567 to 594 s each on 16 vCPUs (AMD EPYC, Intel Xeon)."]}